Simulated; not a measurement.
{"formula": "KC3O4N5", "space_group": "P2_1/c", "property": "Bader charges", "method": {"name": "r²SCAN, with Bader's analysis of the density", "program": "our DFT code", "known_error": "In our tests on over 100 crystals, our DFT code's and VASP's mean charges of an element differed by 0.01 e in the median, and by about 0.3 e at most, in perchlorates, where our DFT code's match a calculation with all the electrons."}, "notes": ["Sites are numbered by element in the order of the structure's list, and are given only where an element's atoms differ by 0.05 e or more.", "A Bader charge is not an oxidation state: in a salt it's usually smaller, and in an alloy it also counts how the atoms share the space.", "Our own script averages the atoms' charges, and gives any maximum of the density on a bond between two like atoms of a non-metal or metalloid to those atoms.", "The remaining notes are on the crystal's structure and ground state.", "The gap in r²SCAN is typically 20 to 30% too narrow, by our tests."], "structure": {"cell": {"a": 8.904, "b": 4.856, "c": 15.8, "beta": 98.31}, "sites": [["K", "4e", 0.1992, 0.1915, 0.114], ["C", "4e", 0.1766, 0.5334, 0.8792], ["C", "4e", 0.3324, 0.584, 0.8817], ["C", "4e", 0.3615, 0.7063, 0.4434], ["O", "4e", 0.0484, 0.6967, 0.1453], ["O", "4e", 0.1363, 0.163, 0.79], ["O", "4e", 0.3992, 0.0735, 0.2562], ["O", "4e", 0.4299, 0.5618, 0.1314], ["N", "4e", 0.0825, 0.1785, 0.3383], ["N", "4e", 0.1194, 0.7012, 0.9342], ["N", "4e", 0.229, 0.6368, 0.4714], ["N", "4e", 0.4396, 0.0268, 0.3322], ["N", "4e", 0.5008, 0.081, 0.0318]], "relaxed_in": "r²SCAN", "starting_structure": "a measured one from the Crystallography Open Database"}, "values": {"mean_charges_e": {"K": 0.9, "C": 0.74, "O": -0.5, "N": -0.23}, "charges_of_unlike_sites_e": {"C1": 0.88, "C2": 0.37, "C3": 0.98, "N1": 0.32, "N2": -0.63, "N3": -0.62, "N4": 0.34, "N5": -0.54}, "mean_basin_volumes_Å3": {"K": 20.4, "C": 8.2, "O": 16.2, "N": 11.4}}, "ground_state": {"method": "r²SCAN", "program": "our DFT code", "energy_above_hull_meV_per_atom": 751, "magnetic_order": "none"}, "run_times": {"this_property": ["Our DFT code, r²SCAN single point with Bader charges (52 atoms, 60 k-points): 35 s on 16 vCPUs (AMD EPYC)."]}}